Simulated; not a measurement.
{"formula": "ZnBeSi2N4", "space_group": "I-4", "property": "point defect", "of": {"defect": "Zn on Be's site"}, "method": {"name": "DD-RSH-CAM supercell at one k-point, with the atoms held where r²SCAN left them after a search in PBEsol, and corrected for its size", "program": "VASP 6.6.1, with our DFT code for the band gap and the permittivities, and pydefect 0.10.1 for the correction"}, "notes": ["Charges from +2 to −2 were calculated, in a supercell of 96 atoms whose images lie 9.9 Å apart. There, at one mean-value k-point, away from Γ, VASP relaxed 14 defect structures with PBEsol, and then, with r²SCAN, the best at each charge that the defect held. A relaxation stops, often at its first step in the second functional, once it is predicted to gain under 4 meV more in the first or 8 meV in the second, and that gain is counted. One that runs out of steps may have up to 50 meV left. The size correction (after Kumagai and Oba) uses a static permittivity of 8.7 to 9.1 by axis.", "An electron that might trap itself beside it wasn't sought. Only the nearest neighbours are listed, so longer bonds may be left out.", "The remaining notes are on the crystal's structure and ground state.", "The gap in r²SCAN is typically 20 to 30% too narrow, by our tests."], "caution": "Some of these results are doubtful; see the notes after them.", "values": {"host_band_gap_eV": 5.6, "stable_charges": null, "transition_levels": [{"charges": "+1/0", "above_valence_band_eV": null, "below_conduction_band_eV": null}]}, "structure": {"cell": {"a": 4.24, "c": 8.256}, "sites": [["Zn", "2a", 0, 0, 0], ["Be", "2c", 0, 0.5, 0.25], ["Si", "2b", 0, 0, 0.5], ["Si", "2d", 0, 0.5, 0.75], ["N", "8g", 0.219, 0.2311, 0.6336]], "relaxed_in": "r²SCAN", "starting_structure": "a calculated one from the Open Quantum Materials Database"}, "ground_state": {"method": "r²SCAN", "program": "our DFT code", "energy_above_hull_meV_per_atom": 51, "magnetic_order": "none"}, "notes_on_the_results": {"notes": ["VASP then ran DD-RSH-CAM on three of the defect's structures and on the perfect cell, with the atoms held. Those are the states that were stable in r²SCAN or might become so, and the hybrid hasn't tested any other charge. The valence-band top is the perfect cell's highest level, moved by r²SCAN's step from its k-point to the true top, and the gap of 5.6 eV is DD-RSH-CAM's by our DFT code. DD-RSH-CAM's share of exact exchange falls from 100% at short range to 22% at long range, which is the inverse of the crystal's electronic permittivity, and is half way between at 0.3 Å.", "The study in r²SCAN has these doubts. At a charge of +1 no opposite charge draws the hole, and the perfect crystal may trap one about as deeply, as it did in about half of our other such cases. So that charge's energy and levels aren't settled. Whether a charge more positive than 0 is stable isn't known, since that turns on an energy that this method can't give. The hybrid ran only on its structures, so a level beside a charge of +1 isn't settled here either.", "As the Fermi level rises through the gap, the defect's charge seems to go from +1 to 0. (+1/0) isn't settled, and came out 0.37 eV above the valence-band top and 5.22 eV below the conduction-band bottom. No negative state was found to be stable in the gap.", "Counting from the valence-band top, the study from r²SCAN's energies, in HSE06's gap of 4.8 eV, has (+1/0) at 0.29 eV. That puts (+1/0) 4.50 eV below HSE06's conduction-band bottom. That study's energy at a charge of +1 isn't plain r²SCAN's, whose self-interaction tends to spread a carrier. The trapped hole's energy is taken from its orbital, as calculated in the same structure without that carrier. Not all of that study's levels are settled.", "At a charge of 0, it has 4 N at 2.00 Å, where Be had 4 N at 1.82 Å. At a charge of +1, with one unpaired electron and 42% of the atoms' spin on one N, it has 4 N at 1.97 to 2.02 Å, where Be had 4 N at 1.82 Å."], "on_the_method": {"known_error": "This sort of defect wasn't checked systematically, but donors' levels deeper than 0.1 eV were 0.4 eV from measured ones on average, and anion vacancies' 0.2 eV."}}, "run_times": {"this_property": ["Our DFT code, r²SCAN DFPT permittivity and Born charges with their ground state (8 atoms, 128 k-points, further k-points of its own for the field's response): 13 s on 4 vCPUs (AMD EPYC).", "Our DFT code, RPA@r²SCAN dielectric matrix at one q-point with its ground state (8 atoms, 9 k-points, 666 empty bands, 150 eV screening cutoff): 22 s on 4 vCPUs (Intel Xeon).", "Our DFT code, DD-RSH-CAM single point (8 atoms, 75 k-points): 11 s on 16 vCPUs (AMD EPYC).", "Our DFT code, DD-RSH-CAM's screened stand-in single point with band energies (8 atoms, 75 k-points, bands at 3 k-points): 25 s on 16 vCPUs (AMD EPYC).", "Our DFT code, r²SCAN single point (8 atoms, 128 k-points): 6 s on 4 vCPUs (Intel Xeon Platinum 8259CL).", "Our DFT code, HSE06 single point with band energies (8 atoms, 75 k-points, bands at 3 k-points): 19 s on 16 vCPUs (AMD EPYC).", "Our DFT code, r²SCAN single point with band energies (8 atoms, 245 k-points, bands at 4 k-points): 7 s on 4 vCPUs (AMD EPYC).", "Our DFT code, r²SCAN DFPT Γ-point phonons, permittivity and Born charges with their ground state (8 atoms, 128 k-points, further k-points of its own for the field's response): 12 s on 16 vCPUs (AMD EPYC).", "pydefect, finite-size charge corrections, 17 runs: 2 to 4 s each on 4 vCPUs, summing to 48 s.", "Its runs, timed or not, include those on the perfect crystal, and the semilocal search for the defect's structures."]}}